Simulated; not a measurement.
{"formula": "Rb2InPuCl6", "space_group": "P2_1/c", "property": "electric field gradients and quadrupole couplings", "method": {"name": "r²SCAN+U (U = 1 eV on Pu)", "program": "dft", "known_error": "In our tests on 74 crystals, none a known magnet or with a U, 83 quadrupole couplings lay typically 10% from the measured ones, but small ones can be far off, and in four salts with nearly degenerate d orbitals Fe's Mössbauer splittings were mostly 1.6 to 3 times too large."}, "notes": ["The gradients are for atoms at rest. Vzz is the tensor's principal value of largest size. A coupling is the size of eQVzz/h, for the isotope's tabulated quadrupole moment Q (Stone, IAEA, INDC(NDS)-0833, 2021). A site's number counts its element's sites in the structure's order.", "Spin–orbit coupling is left out, which can move the gradients at and beside In and Pu. In our tests it moved some heavy elements' by next to nothing, and Bi's in Bi₂Se₃ by over half.", "The gradients are those of the magnetic state, whose order, uneven filling of the orbitals or slight distortion can give a site a gradient or an asymmetry that the structure's symmetry forbids. Where it makes a site's atoms differ, the largest is given. An NQR line leaves out the hyperfine field of that order, which would split it.", "The remaining notes are on the crystal's structure and ground state.", "With spin–orbit coupling a gap in r²SCAN+U is usually too narrow, so it needn't be nearer the real one than the gap without.", "r²SCAN+U can choose the wrong magnetic order, or give one to a crystal that really has none."], "caution": "Some of these results are doubtful; see the notes after them.", "values": {"sites": {"Rb": {"Vzz_1e21_V_per_m2": -1.73, "asymmetry": 0.99, "isotope": "87Rb", "quadrupole_coupling_size_MHz": 5.57, "highest_NQR_line_MHz": 3.21}, "In": {"Vzz_1e21_V_per_m2": -1.23, "asymmetry": 0.74, "isotope": "115In", "quadrupole_coupling_size_MHz": 22.9, "highest_NQR_line_MHz": 3.65}, "Pu": {"Vzz_1e21_V_per_m2": null}, "Cl1": {"Vzz_1e21_V_per_m2": 4.05, "asymmetry": 0.18, "Vzz_axis": "towards a neighbouring Pu", "isotope": "35Cl", "quadrupole_coupling_size_MHz": 8.01, "highest_NQR_line_MHz": 4.02}, "Cl2": {"Vzz_1e21_V_per_m2": 3.34, "asymmetry": 0.21, "Vzz_axis": "towards a neighbouring Pu", "isotope": "35Cl", "quadrupole_coupling_size_MHz": 6.59, "highest_NQR_line_MHz": 3.32}, "Cl3": {"Vzz_1e21_V_per_m2": 3.93, "asymmetry": 0.39, "Vzz_axis": "at 14° to its shortest bond (to Pu)", "isotope": "35Cl", "quadrupole_coupling_size_MHz": 7.77, "highest_NQR_line_MHz": 3.98}}}, "structure": {"cell": {"a": 7.639, "b": 8.243, "c": 13.014, "beta": 123.16}, "sites": [["Rb", "4e", 0.2128, 0.0772, 0.7444], ["In", "2a", 0, 0, 0], ["Pu", "2d", 0.5, 0, 0.5], ["Cl", "4e", 0.1599, 0.1764, 0.4504], ["Cl", "4e", 0.2607, 0.7217, 0.4314], ["Cl", "4e", 0.3899, 0.0512, 0.2654]], "relaxed_in": "r²SCAN+U (U = 1 eV on Pu)", "starting_structure": "a calculated one from the Alexandria database"}, "ground_state": {"method": "r²SCAN+U", "program": "dft", "energy_above_hull_meV_per_atom": 38, "magnetic_order": "ferromagnetic", "kind_of_order_is_decided_in_this_method": false}, "notes_on_the_results": {"notes": ["In 10²¹ V/m², Vzz comes out as +7.49 (asymmetry 0.43) at Pu. That isn't given as a value, since the f shell may be partly filled, and this calculation can't be relied on for which of its orbitals are filled.", "By Löwdin's projections, Cl1's p orbital along the axis of Vzz holds 1.77 electrons, and the two across it 1.88 each on average; Cl2's p orbital along the axis of Vzz holds 1.79 electrons, and the two across it 1.88 each on average; Cl3's p orbital along the axis of Vzz holds 1.77 electrons, and the two across it 1.88 each on average. These counts move charge from anions to cations, so they compare only between sites with like neighbours, and to about 0.03 electron. In our tests an imbalance of under 0.2 electron followed the gradient poorly.", "Where the asymmetry is near 1, Vzz's sign and axis say little.", "The remaining notes are on the crystal's structure and ground state.", "The ground state's moments on plutonium are the spins alone, without the orbital moments that spin–orbit coupling brings. The real moments on plutonium, and their order, may be quite different, or they may vanish.", "The magnetic order is undecided, since the lowest states are too close to rank with confidence. The spins lie 7.6 Å or more apart and hardly couple, so they would be paramagnetic at all but the lowest temperatures.", "The electrons with a U may settle in several states, and this is the lowest that a search found in this cell."]}, "run_times": {"this_property": ["r²SCAN+U single point with electric field gradients (20 atoms, 60 k-points, spin-polarised): 1.7 min on 16 vCPUs (Intel Xeon).", "r²SCAN+U single point (20 atoms, 60 k-points, spin-polarised): 1.9 min on 16 vCPUs (Intel Xeon).", "Together these used 58 vCPU-minutes."]}}